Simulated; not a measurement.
{"material": "amorphous Ta₀.₈Tb₀.₂O₂.₃ on 4H-SiC", "family": "amorphous insulators on GaN and silicon carbide", "design": {"channel": "4H-SiC", "host": "Ta", "guest": "Tb", "share": 0.2, "nitrogen": 0}, "what": "one periodic stack of amorphous Ta₀.₈Tb₀.₂O₂.₃ and 4H-SiC(0001), with two interfaces", "formula": "Ta24Tb6C120H24O81Si120", "method": "Quenched from the melt with the learned potential PET-MAD, and partly relaxed in r²SCAN (our DFT code) with the channel's inner planes held. The barriers use this stack's line-up, HSE06 edges for the channel, and dielectric-dependent PBE0 edges for the vibrating glass. The channel is two mirrored halves, whose backs are capped with hydrogen and face each other across a gap.", "check_against_measurements": {"summary": "Barriers for holes were compared with 18 photoemission values from three groups, mostly of simple oxides on GaN. A change of insulator within one group's values was 0.63 eV off, against 1.03 eV for predicting no change, but among the metal oxides alone it was hardly better than predicting no change. Barriers for electrons failed the same check (1.6 eV off, no better than no change), and oxynitrides, the interface's own dipole and the other properties are unchecked.", "properties": {"barrier for holes": {"bar": "missed, with an error in a change of 0.63 eV, where 0.5 was allowed and predicting no change gives 1.03", "least_change_taken_as_resolved": "0.65 eV"}}, "failed": {"barrier for electrons": "an error in a change of 1.63 eV, against a bar of 0.50 and 1.60 for predicting no change"}}, "known_limit": "Against 12 measured cases on GaN and SiC, ten of this method's conduction edges were within about 0.8 eV, as often high as low. MgO's was about 3 eV too low, and that of an oxide of Al and Ti 1.5 eV too high. So a change in the barrier for electrons between insulators was no better than predicting none. Where our DFT code holds a lanthanide's 4f shell in the core, it uses pslibrary's PAW files with an added f projector. That projector was set by agreement with VASP, so a repeat in VASP isn't wholly independent.", "caveats": ["The learned potential treated Tb as Y. DFT has Tb with its 4f shell in the core, so the edges leave out any 4f levels.", "By our own rule, a cell is partly crystallised if its cations' strongest Bragg peak is over half a perfect crystal's. Glassy ones have 0.15 to 0.4 of it, and some lie between.", "The hybrid's gaps of these glasses can miss those of real films by about 2 eV either way. Silica's is 9.9 eV against a measured 8.9 (Afanas'ev and Stesmans, 2000), and MgO's barriers on GaN are 2.3 eV for holes and 0.1 for electrons, against a measured 1.2 and 2.8 (Supardan and colleagues, 2019)."], "quench_ps": 13.8, "partly_crystallised": false, "strongest_bragg_peak_of_the_cations": 0.274, "barriers_ev": {"electrons": 0.19, "holes": 2.486}, "r2scan_gap_at_one_k_point_ev": 2.242, "largest_force_left_ev_angstrom": 0.054, "structure_from_learned_potential": {"lattice_angstrom": [[9.228, 5.328, 0.0], [-9.228, 5.328, 0.0], [0.0, 0.0, 46.553]], "sites_fractional": [["Si", 0.9926, 0.4949, 0.5903], ["Si", 0.1649, 0.8328, 0.588], ["Si", 0.9996, 0.9946, 0.5872], ["Si", 0.1636, 0.3296, 0.5897], ["Si", 0.3294, 0.6613, 0.5907], ["Si", 0.3349, 0.1649, 0.5884], ["Si", 0.5003, 0.5, 0.5901], ["Si", 0.6662, 0.8278, 0.5894], ["Si", 0.5002, 0.9989, 0.5888], ["Si", 0.665, 0.3309, 0.5888], ["Si", 0.8323, 0.6656, 0.5874], ["Si", 0.8338, 0.1619, 0.5876], ["C", 0.1625, 0.6624, 0.5769], ["C", 0.3341, 0.9986, 0.5748], ["C", 0.1668, 0.1647, 0.5755], ["C", 0.3305, 0.4964, 0.5762], ["C", 0.4983, 0.8301, 0.5764], ["C", 0.4996, 0.3323, 0.5755], ["C", 0.6644, 0.6639, 0.5746], ["C", 0.8325, 0.995, 0.5749], ["C", 0.6671, 0.1647, 0.5753], ["C", 0.8306, 0.4965, 0.5752], ["C", 0.0002, 0.8316, 0.5738], ["C", 0.9992, 0.3322, 0.5756], ["Si", 0.1657, 0.6655, 0.5354], ["Si", 0.3336, 0.9998, 0.5345], ["Si", 0.167, 0.1667, 0.5347], ["Si", 0.3328, 0.4995, 0.5354], ["Si", 0.4995, 0.8325, 0.5353], ["Si", 0.5, 0.3336, 0.5349], ["Si", 0.6657, 0.6661, 0.5346], ["Si", 0.8328, 0.9986, 0.5344], ["Si", 0.6666, 0.1663, 0.5347], ["Si", 0.8328, 0.4991, 0.5347], ["Si", 0.0001, 0.8332, 0.534], ["Si", 0.0002, 0.3338, 0.5349], ["C", 0.1667, 0.5, 0.5212], ["C", 0.3333, 0.8333, 0.5212], ["C", 0.1667, 1.0, 0.5212], ["C", 0.3333, 0.3333, 0.5212], ["C", 0.5, 0.6667, 0.5212], ["C", 0.5, 0.1667, 0.5212], ["C", 0.6667, 0.5, 0.5212], ["C", 0.8333, 0.8333, 0.5212], ["C", 0.6667, 1.0, 0.5212], ["C", 0.8333, 0.3333, 0.5212], ["C", 0.0, 0.6667, 0.5212], ["C", 0.0, 0.1667, 0.5212], ["Si", 0.1667, 0.5, 0.4805], ["Si", 0.3333, 0.8333, 0.4805], ["Si", 0.1667, 1.0, 0.4805], ["Si", 0.3333, 0.3333, 0.4805], ["Si", 0.5, 0.6667, 0.4805], ["Si", 0.5, 0.1667, 0.4805], ["Si", 0.6667, 0.5, 0.4805], ["Si", 0.8333, 0.8333, 0.4805], ["Si", 0.6667, 1.0, 0.4805], ["Si", 0.8333, 0.3333, 0.4805], ["Si", 0.0, 0.6667, 0.4805], ["Si", 0.0, 0.1667, 0.4805], ["C", 0.1667, 0.6667, 0.4669], ["C", 0.3333, 0.0, 0.4669], ["C", 0.1667, 0.1667, 0.4669], ["C", 0.3333, 0.5, 0.4669], ["C", 0.5, 0.8333, 0.4669], ["C", 0.5, 0.3333, 0.4669], ["C", 0.6667, 0.6667, 0.4669], ["C", 0.8333, 0.0, 0.4669], ["C", 0.6667, 0.1667, 0.4669], ["C", 0.8333, 0.5, 0.4669], ["C", 0.0, 0.8333, 0.4669], ["C", 0.0, 0.3333, 0.4669], ["Si", 0.1667, 0.6667, 0.4264], ["Si", 0.3333, 0.0, 0.4264], ["Si", 0.1667, 0.1667, 0.4264], ["Si", 0.3333, 0.5, 0.4264], ["Si", 0.5, 0.8333, 0.4264], ["Si", 0.5, 0.3333, 0.4264], ["Si", 0.6667, 0.6667, 0.4264], ["Si", 0.8333, 0.0, 0.4264], ["Si", 0.6667, 0.1667, 0.4264], ["Si", 0.8333, 0.5, 0.4264], ["Si", 0.0, 0.8333, 0.4264], ["Si", 0.0, 0.3333, 0.4264], ["C", 1.0, 0.5, 0.413], ["C", 0.1667, 0.8333, 0.413], ["C", 0.0, 0.0, 0.413], ["C", 0.1667, 0.3333, 0.413], ["C", 0.3333, 0.6667, 0.413], ["C", 0.3333, 0.1667, 0.413], ["C", 0.5, 0.5, 0.413], ["C", 0.6667, 0.8333, 0.413], ["C", 0.5, 1.0, 0.413], ["C", 0.6667, 0.3333, 0.413], ["C", 0.8333, 0.6667, 0.413], ["C", 0.8333, 0.1667, 0.413], ["Si", 1.0, 0.5, 0.3723], ["Si", 0.1667, 0.8333, 0.3723], ["Si", 0.0, 0.0, 0.3723], ["Si", 0.1667, 0.3333, 0.3723], ["Si", 0.3333, 0.6667, 0.3723], ["Si", 0.3333, 0.1667, 0.3723], ["Si", 0.5, 0.5, 0.3723], ["Si", 0.6667, 0.8333, 0.3723], ["Si", 0.5, 1.0, 0.3723], ["Si", 0.6667, 0.3333, 0.3723], ["Si", 0.8333, 0.6667, 0.3723], ["Si", 0.8333, 0.1667, 0.3723], ["C", 0.1667, 0.6667, 0.3588], ["C", 0.3333, 0.0, 0.3588], ["C", 0.1667, 0.1667, 0.3588], ["C", 0.3333, 0.5, 0.3588], ["C", 0.5, 0.8333, 0.3588], ["C", 0.5, 0.3333, 0.3588], ["C", 0.6667, 0.6667, 0.3588], ["C", 0.8333, 0.0, 0.3588], ["C", 0.6667, 0.1667, 0.3588], ["C", 0.8333, 0.5, 0.3588], ["C", 0.0, 0.8333, 0.3588], ["C", 0.0, 0.3333, 0.3588], ["H", 0.1667, 0.6667, 0.3358], ["H", 0.3333, 0.0, 0.3358], ["H", 0.1667, 0.1667, 0.3358], ["H", 0.3333, 0.5, 0.3358], ["H", 0.5, 0.8333, 0.3358], ["H", 0.5, 0.3333, 0.3358], ["H", 0.6667, 0.6667, 0.3358], ["H", 0.8333, 0.0, 0.3358], ["H", 0.6667, 0.1667, 0.3358], ["H", 0.8333, 0.5, 0.3358], ["H", 0.0, 0.8333, 0.3358], ["H", 0.0, 0.3333, 0.3358], ["Si", 0.9971, 0.4992, 0.0], ["Si", 0.1641, 0.8393, 0.9987], ["Si", 0.9979, 0.0026, 0.9992], ["Si", 0.1615, 0.3332, 0.9991], ["Si", 0.3321, 0.6678, 0.9994], ["Si", 0.3323, 0.1683, 0.0008], ["Si", 0.502, 0.5012, 0.9995], ["Si", 0.6647, 0.8328, 0.0022], ["Si", 0.4949, 0.9938, 0.9995], ["Si", 0.6647, 0.3328, 0.9986], ["Si", 0.8324, 0.6665, 0.9984], ["Si", 0.8329, 0.1696, 0.0008], ["C", 0.165, 0.6699, 0.0119], ["C", 0.3322, 0.0005, 0.0134], ["C", 0.164, 0.1676, 0.0132], ["C", 0.3312, 0.5, 0.0124], ["C", 0.4972, 0.8309, 0.0142], ["C", 0.4992, 0.3336, 0.0135], ["C", 0.667, 0.6673, 0.0137], ["C", 0.8329, 0.0023, 0.0137], ["C", 0.663, 0.1639, 0.0124], ["C", 0.8318, 0.4999, 0.0133], ["C", 0.9977, 0.8359, 0.0126], ["C", 0.9981, 0.3341, 0.0141], ["Si", 0.1663, 0.6675, 0.0534], ["Si", 0.3332, 0.0, 0.0539], ["Si", 0.166, 0.1668, 0.0538], ["Si", 0.333, 0.5, 0.0535], ["Si", 0.4992, 0.8326, 0.0544], ["Si", 0.5002, 0.3335, 0.0538], ["Si", 0.6668, 0.6664, 0.054], ["Si", 0.8338, 0.0006, 0.0542], ["Si", 0.6658, 0.1662, 0.0536], ["Si", 0.8329, 0.5, 0.0536], ["Si", 0.9996, 0.8338, 0.0535], ["Si", 0.9997, 0.3335, 0.0543], ["C", 0.1667, 0.5, 0.0675], ["C", 0.3333, 0.8333, 0.0675], ["C", 0.1667, 1.0, 0.0675], ["C", 0.3333, 0.3333, 0.0675], ["C", 0.5, 0.6667, 0.0675], ["C", 0.5, 0.1667, 0.0675], ["C", 0.6667, 0.5, 0.0675], ["C", 0.8333, 0.8333, 0.0675], ["C", 0.6667, 1.0, 0.0675], ["C", 0.8333, 0.3333, 0.0675], ["C", 0.0, 0.6667, 0.0675], ["C", 0.0, 0.1667, 0.0675], ["Si", 0.1667, 0.5, 0.1082], ["Si", 0.3333, 0.8333, 0.1082], ["Si", 0.1667, 1.0, 0.1082], ["Si", 0.3333, 0.3333, 0.1082], ["Si", 0.5, 0.6667, 0.1082], ["Si", 0.5, 0.1667, 0.1082], ["Si", 0.6667, 0.5, 0.1082], ["Si", 0.8333, 0.8333, 0.1082], ["Si", 0.6667, 1.0, 0.1082], ["Si", 0.8333, 0.3333, 0.1082], ["Si", 0.0, 0.6667, 0.1082], ["Si", 0.0, 0.1667, 0.1082], ["C", 0.1667, 0.6667, 0.1217], ["C", 0.3333, 0.0, 0.1217], ["C", 0.1667, 0.1667, 0.1217], ["C", 0.3333, 0.5, 0.1217], ["C", 0.5, 0.8333, 0.1217], ["C", 0.5, 0.3333, 0.1217], ["C", 0.6667, 0.6667, 0.1217], ["C", 0.8333, 0.0, 0.1217], ["C", 0.6667, 0.1667, 0.1217], ["C", 0.8333, 0.5, 0.1217], ["C", 0.0, 0.8333, 0.1217], ["C", 0.0, 0.3333, 0.1217], ["Si", 0.1667, 0.6667, 0.1623], ["Si", 0.3333, 0.0, 0.1623], ["Si", 0.1667, 0.1667, 0.1623], ["Si", 0.3333, 0.5, 0.1623], ["Si", 0.5, 0.8333, 0.1623], ["Si", 0.5, 0.3333, 0.1623], ["Si", 0.6667, 0.6667, 0.1623], ["Si", 0.8333, 0.0, 0.1623], ["Si", 0.6667, 0.1667, 0.1623], ["Si", 0.8333, 0.5, 0.1623], ["Si", 0.0, 0.8333, 0.1623], ["Si", 0.0, 0.3333, 0.1623], ["C", 1.0, 0.5, 0.1757], ["C", 0.1667, 0.8333, 0.1757], ["C", 0.0, 0.0, 0.1757], ["C", 0.1667, 0.3333, 0.1757], ["C", 0.3333, 0.6667, 0.1757], ["C", 0.3333, 0.1667, 0.1757], ["C", 0.5, 0.5, 0.1757], ["C", 0.6667, 0.8333, 0.1757], ["C", 0.5, 1.0, 0.1757], ["C", 0.6667, 0.3333, 0.1757], ["C", 0.8333, 0.6667, 0.1757], ["C", 0.8333, 0.1667, 0.1757], ["Si", 1.0, 0.5, 0.2163], ["Si", 0.1667, 0.8333, 0.2163], ["Si", 0.0, 0.0, 0.2163], ["Si", 0.1667, 0.3333, 0.2163], ["Si", 0.3333, 0.6667, 0.2163], ["Si", 0.3333, 0.1667, 0.2163], ["Si", 0.5, 0.5, 0.2163], ["Si", 0.6667, 0.8333, 0.2163], ["Si", 0.5, 1.0, 0.2163], ["Si", 0.6667, 0.3333, 0.2163], ["Si", 0.8333, 0.6667, 0.2163], ["Si", 0.8333, 0.1667, 0.2163], ["C", 0.1667, 0.6667, 0.2299], ["C", 0.3333, 0.0, 0.2299], ["C", 0.1667, 0.1667, 0.2299], ["C", 0.3333, 0.5, 0.2299], ["C", 0.5, 0.8333, 0.2299], ["C", 0.5, 0.3333, 0.2299], ["C", 0.6667, 0.6667, 0.2299], ["C", 0.8333, 0.0, 0.2299], ["C", 0.6667, 0.1667, 0.2299], ["C", 0.8333, 0.5, 0.2299], ["C", 0.0, 0.8333, 0.2299], ["C", 0.0, 0.3333, 0.2299], ["H", 0.1667, 0.6667, 0.2529], ["H", 0.3333, 0.0, 0.2529], ["H", 0.1667, 0.1667, 0.2529], ["H", 0.3333, 0.5, 0.2529], ["H", 0.5, 0.8333, 0.2529], ["H", 0.5, 0.3333, 0.2529], ["H", 0.6667, 0.6667, 0.2529], ["H", 0.8333, 0.0, 0.2529], ["H", 0.6667, 0.1667, 0.2529], ["H", 0.8333, 0.5, 0.2529], ["H", 0.0, 0.8333, 0.2529], ["H", 0.0, 0.3333, 0.2529], ["O", 0.6664, 0.3323, 0.9643], ["O", 0.2617, 0.1961, 0.9137], ["O", 0.6728, 0.9144, 0.798], ["Ta", 0.1565, 0.9674, 0.6531], ["Tb", 0.7505, 0.6122, 0.7766], ["Tb", 0.4991, 0.8246, 0.6504], ["O", 0.4748, 0.3009, 0.673], ["O", 0.732, 0.9526, 0.7346], ["Ta", 0.6957, 0.0445, 0.8801], ["Ta", 0.2864, 0.5737, 0.8806], ["Tb", 0.7697, 0.7209, 0.6586], ["O", 0.5786, 0.9316, 0.6934], ["O", 0.8642, 0.4113, 0.9145], ["O", 0.4246, 0.6551, 0.9136], ["O", 0.5003, 0.5022, 0.6247], ["O", 0.7435, 0.1792, 0.8513], ["O", 0.5877, 0.2632, 0.8786], ["O", 0.3293, 0.6594, 0.6256], ["O", 0.6672, 0.3686, 0.7962], ["Ta", 0.0671, 0.3935, 0.7118], ["Ta", 0.8232, 0.028, 0.774], ["O", 0.835, 0.8698, 0.9171], ["O", 0.835, 0.9827, 0.6725], ["Ta", 0.2544, 0.666, 0.7693], ["Ta", 0.911, 0.8571, 0.8803], ["Ta", 0.5691, 0.7588, 0.7198], ["O", 0.9653, 0.4757, 0.6257], ["O", 0.5104, 0.5024, 0.965], ["O", 0.3978, 0.718, 0.7371], ["O", 0.1483, 0.3316, 0.9642], ["O", 0.6132, 0.9414, 0.9201], ["O", 0.2638, 0.7454, 0.9016], ["Ta", 0.0274, 0.6094, 0.8326], ["Tb", 0.7236, 0.4956, 0.9327], ["Ta", 0.9695, 0.3528, 0.9341], ["O", 0.8493, 0.1516, 0.6224], ["O", 0.9947, 0.948, 0.8439], ["O", 0.104, 0.5805, 0.7995], ["Ta", 0.6965, 0.2838, 0.7623], ["O", 0.3367, 0.6768, 0.9637], ["Ta", 0.6415, 0.2931, 0.8386], ["O", 0.6717, 0.8493, 0.9668], ["O", 0.8319, 0.6628, 0.9641], ["O", 0.3703, 0.5914, 0.7886], ["O", 0.2162, 0.0202, 0.7977], ["O", 0.3165, 0.4151, 0.876], ["O", 0.6863, 0.2034, 0.6697], ["O", 0.1629, 0.8509, 0.6227], ["O", 0.4009, 0.8325, 0.7994], ["O", 0.0046, 0.8365, 0.6733], ["O", 0.8611, 0.1468, 0.9109], ["Ta", 0.5041, 0.1749, 0.6525], ["O", 0.4917, 0.1254, 0.7608], ["O", 0.1499, 0.1444, 0.6665], ["O", 0.3103, 0.0964, 0.8661], ["O", 0.4879, 0.9576, 0.8716], ["O", 0.3429, 0.1616, 0.6241], ["O", 0.8362, 0.6699, 0.8765], ["O", 0.1651, 0.8672, 0.9636], ["Ta", 0.2951, 0.9222, 0.8773], ["O", 0.7058, 0.2039, 0.7237], ["O", 0.8392, 0.46, 0.8391], ["O", 0.55, 0.6769, 0.682], ["O", 0.3588, 0.9907, 0.9197], ["O", 0.1231, 0.5058, 0.7454], ["Ta", 0.0177, 0.9316, 0.8047], ["O", 0.9522, 0.1981, 0.7262], ["O", 0.6345, 0.659, 0.7408], ["O", 0.6323, 0.6505, 0.811], ["Tb", 0.3416, 0.3884, 0.6578], ["O", 0.6678, 0.8233, 0.6247], ["O", 0.3167, 0.1616, 0.9657], ["O", 0.2332, 0.4286, 0.6946], ["O", 0.8407, 0.6761, 0.6212], ["O", 0.7579, 0.923, 0.8677], ["Ta", 0.4222, 0.3014, 0.8784], ["O", 0.5242, 0.4304, 0.9087], ["O", 0.1423, 0.4404, 0.9128], ["O", 0.9568, 0.7251, 0.8078], ["O", 0.1676, 0.8033, 0.8483], ["O", 0.0945, 0.906, 0.9006], ["O", 0.2378, 0.8308, 0.7626], ["O", 0.4755, 0.9599, 0.9651], ["O", 0.9969, 0.4822, 0.9651], ["Ta", 0.8505, 0.4098, 0.66], ["O", 0.5008, 0.1106, 0.8194], ["O", 0.9871, 0.0097, 0.9628], ["O", 0.7831, 0.4655, 0.747], ["O", 0.8771, 0.8627, 0.773], ["Ta", 0.7639, 0.1012, 0.7015], ["O", 0.7725, 0.5166, 0.6695], ["O", 0.1501, 0.3109, 0.6252], ["Ta", 0.8091, 0.9896, 0.9419], ["Ta", 0.4132, 0.819, 0.9331], ["O", 0.9903, 0.4935, 0.6904], ["O", 0.3379, 0.0038, 0.6691], ["Ta", 0.5118, 0.7238, 0.8135], ["O", 0.5033, 0.0072, 0.6243], ["O", 0.657, 0.3169, 0.6242], ["O", 0.9374, 0.2561, 0.6753], ["O", 0.9938, 0.1014, 0.7959], ["O", 0.5057, 0.367, 0.8414], ["O", 0.4251, 0.6828, 0.8504], ["O", 0.0052, 0.9958, 0.6232], ["Ta", 0.2146, 0.0243, 0.9353], ["Ta", 0.9759, 0.1328, 0.6495], ["O", 0.1216, 0.5416, 0.8584], ["Tb", 0.3379, 0.4224, 0.9345], ["Ta", 0.3776, 0.9955, 0.7891], ["O", 0.8446, 0.1714, 0.9644], ["O", 0.8058, 0.1996, 0.7765]]}, "structure_after_r2scan": {"lattice_angstrom": [[9.228, 5.328, 0.0], [-9.228, 5.328, 0.0], [0.0, 0.0, 46.553]], "sites_fractional": [["Si", 0.9944, 0.4977, 0.5896], ["Si", 0.1658, 0.8349, 0.5881], ["Si", 0.0003, 0.9969, 0.5872], ["Si", 0.1649, 0.3321, 0.5893], ["Si", 0.3312, 0.6636, 0.5909], ["Si", 0.3361, 0.167, 0.5881], ["Si", 0.502, 0.502, 0.5899], ["Si", 0.6674, 0.8301, 0.5893], ["Si", 0.5013, 0.0013, 0.5888], ["Si", 0.6667, 0.3332, 0.5884], ["Si", 0.8336, 0.6675, 0.5875], ["Si", 0.8349, 0.1642, 0.5873], ["C", 0.1644, 0.665, 0.577], ["C", 0.3348, 0.0001, 0.575], ["C", 0.1677, 0.1664, 0.5757], ["C", 0.3321, 0.4985, 0.5763], ["C", 0.4995, 0.8323, 0.5765], ["C", 0.5008, 0.334, 0.5755], ["C", 0.6658, 0.6659, 0.5748], ["C", 0.8334, 0.997, 0.5749], ["C", 0.6683, 0.1666, 0.5753], ["C", 0.8317, 0.4987, 0.575], ["C", 0.001, 0.8335, 0.574], ["C", 0.0002, 0.3342, 0.5755], ["Si", 0.1661, 0.666, 0.5354], ["Si", 0.3337, 1.0, 0.5345], ["Si", 0.1672, 0.1668, 0.5347], ["Si", 0.333, 0.4998, 0.5353], ["Si", 0.4997, 0.8328, 0.5353], ["Si", 0.5003, 0.3338, 0.5348], ["Si", 0.666, 0.6664, 0.5347], ["Si", 0.833, 0.9987, 0.5344], ["Si", 0.6669, 0.1666, 0.5346], ["Si", 0.8329, 0.4994, 0.5346], ["Si", 0.0002, 0.8335, 0.5341], ["Si", 0.0004, 0.3341, 0.5347], ["C", 0.1667, 0.5, 0.5212], ["C", 0.3333, 0.8333, 0.5212], ["C", 0.1667, 1.0, 0.5212], ["C", 0.3333, 0.3333, 0.5212], ["C", 0.5, 0.6667, 0.5212], ["C", 0.5, 0.1667, 0.5212], ["C", 0.6667, 0.5, 0.5212], ["C", 0.8333, 0.8333, 0.5212], ["C", 0.6667, 1.0, 0.5212], ["C", 0.8333, 0.3333, 0.5212], ["C", 0.0, 0.6667, 0.5212], ["C", 0.0, 0.1667, 0.5212], ["Si", 0.1667, 0.5, 0.4805], ["Si", 0.3333, 0.8333, 0.4805], ["Si", 0.1667, 1.0, 0.4805], ["Si", 0.3333, 0.3333, 0.4805], ["Si", 0.5, 0.6667, 0.4805], ["Si", 0.5, 0.1667, 0.4805], ["Si", 0.6667, 0.5, 0.4805], ["Si", 0.8333, 0.8333, 0.4805], ["Si", 0.6667, 1.0, 0.4805], ["Si", 0.8333, 0.3333, 0.4805], ["Si", 0.0, 0.6667, 0.4805], ["Si", 0.0, 0.1667, 0.4805], ["C", 0.1667, 0.6667, 0.4669], ["C", 0.3333, 0.0, 0.4669], ["C", 0.1667, 0.1667, 0.4669], ["C", 0.3333, 0.5, 0.4669], ["C", 0.5, 0.8333, 0.4669], ["C", 0.5, 0.3333, 0.4669], ["C", 0.6667, 0.6667, 0.4669], ["C", 0.8333, 0.0, 0.4669], ["C", 0.6667, 0.1667, 0.4669], ["C", 0.8333, 0.5, 0.4669], ["C", 0.0, 0.8333, 0.4669], ["C", 0.0, 0.3333, 0.4669], ["Si", 0.1667, 0.6667, 0.4264], ["Si", 0.3333, 0.0, 0.4264], ["Si", 0.1667, 0.1667, 0.4264], ["Si", 0.3333, 0.5, 0.4264], ["Si", 0.5, 0.8333, 0.4264], ["Si", 0.5, 0.3333, 0.4264], ["Si", 0.6667, 0.6667, 0.4264], ["Si", 0.8333, 0.0, 0.4264], ["Si", 0.6667, 0.1667, 0.4264], ["Si", 0.8333, 0.5, 0.4264], ["Si", 0.0, 0.8333, 0.4264], ["Si", 0.0, 0.3333, 0.4264], ["C", 1.0, 0.5, 0.413], ["C", 0.1667, 0.8333, 0.413], ["C", 0.0, 0.0, 0.413], ["C", 0.1667, 0.3333, 0.413], ["C", 0.3333, 0.6667, 0.413], ["C", 0.3333, 0.1667, 0.413], ["C", 0.5, 0.5, 0.413], ["C", 0.6667, 0.8333, 0.413], ["C", 0.5, 1.0, 0.413], ["C", 0.6667, 0.3333, 0.413], ["C", 0.8333, 0.6667, 0.413], ["C", 0.8333, 0.1667, 0.413], ["Si", 1.0, 0.5, 0.3723], ["Si", 0.1667, 0.8333, 0.3723], ["Si", 0.0, 0.0, 0.3723], ["Si", 0.1667, 0.3333, 0.3723], ["Si", 0.3333, 0.6667, 0.3723], ["Si", 0.3333, 0.1667, 0.3723], ["Si", 0.5, 0.5, 0.3723], ["Si", 0.6667, 0.8333, 0.3723], ["Si", 0.5, 1.0, 0.3723], ["Si", 0.6667, 0.3333, 0.3723], ["Si", 0.8333, 0.6667, 0.3723], ["Si", 0.8333, 0.1667, 0.3723], ["C", 0.1667, 0.6667, 0.3588], ["C", 0.3333, 0.0, 0.3588], ["C", 0.1667, 0.1667, 0.3588], ["C", 0.3333, 0.5, 0.3588], ["C", 0.5, 0.8333, 0.3588], ["C", 0.5, 0.3333, 0.3588], ["C", 0.6667, 0.6667, 0.3588], ["C", 0.8333, 0.0, 0.3588], ["C", 0.6667, 0.1667, 0.3588], ["C", 0.8333, 0.5, 0.3588], ["C", 0.0, 0.8333, 0.3588], ["C", 0.0, 0.3333, 0.3588], ["H", 0.1667, 0.6667, 0.3358], ["H", 0.3333, 0.0, 0.3358], ["H", 0.1667, 0.1667, 0.3358], ["H", 0.3333, 0.5, 0.3358], ["H", 0.5, 0.8333, 0.3358], ["H", 0.5, 0.3333, 0.3358], ["H", 0.6667, 0.6667, 0.3358], ["H", 0.8333, 0.0, 0.3358], ["H", 0.6667, 0.1667, 0.3358], ["H", 0.8333, 0.5, 0.3358], ["H", 0.0, 0.8333, 0.3358], ["H", 0.0, 0.3333, 0.3358], ["Si", 0.9977, 0.4985, 0.0002], ["Si", 0.1665, 0.8408, 0.9985], ["Si", 0.999, 0.0016, 0.9998], ["Si", 0.1627, 0.3332, 0.9992], ["Si", 0.3344, 0.6687, 0.9992], ["Si", 0.3345, 0.1693, 0.0017], ["Si", 0.5043, 0.5009, 0.9999], ["Si", 0.6661, 0.8325, 0.0019], ["Si", 0.4976, 0.9953, 0.0], ["Si", 0.6647, 0.3309, 0.9997], ["Si", 0.834, 0.6663, 0.9988], ["Si", 0.8339, 0.1684, 0.0006], ["C", 0.1665, 0.6702, 0.0113], ["C", 0.3341, 0.0011, 0.0135], ["C", 0.165, 0.1676, 0.0132], ["C", 0.3329, 0.5004, 0.0121], ["C", 0.4991, 0.8313, 0.0141], ["C", 0.5005, 0.3339, 0.0142], ["C", 0.6685, 0.6678, 0.0137], ["C", 0.8336, 0.0014, 0.0136], ["C", 0.6652, 0.1636, 0.0128], ["C", 0.8326, 0.4994, 0.0134], ["C", 0.9996, 0.8355, 0.0126], ["C", 0.999, 0.3336, 0.014], ["Si", 0.1666, 0.6677, 0.0533], ["Si", 0.3334, 0.9999, 0.054], ["Si", 0.1659, 0.1667, 0.0539], ["Si", 0.3332, 0.5, 0.0534], ["Si", 0.4995, 0.8325, 0.0543], ["Si", 0.5003, 0.3335, 0.0542], ["Si", 0.667, 0.6666, 0.054], ["Si", 0.8337, 0.0004, 0.0543], ["Si", 0.6663, 0.166, 0.0538], ["Si", 0.833, 0.4998, 0.0538], ["Si", 1.0, 0.8337, 0.0536], ["Si", 0.9996, 0.3331, 0.0542], ["C", 0.1667, 0.5, 0.0675], ["C", 0.3333, 0.8333, 0.0675], ["C", 0.1667, 1.0, 0.0675], ["C", 0.3333, 0.3333, 0.0675], ["C", 0.5, 0.6667, 0.0675], ["C", 0.5, 0.1667, 0.0675], ["C", 0.6667, 0.5, 0.0675], ["C", 0.8333, 0.8333, 0.0675], ["C", 0.6667, 1.0, 0.0675], ["C", 0.8333, 0.3333, 0.0675], ["C", 0.0, 0.6667, 0.0675], ["C", 0.0, 0.1667, 0.0675], ["Si", 0.1667, 0.5, 0.1082], ["Si", 0.3333, 0.8333, 0.1082], ["Si", 0.1667, 1.0, 0.1082], ["Si", 0.3333, 0.3333, 0.1082], ["Si", 0.5, 0.6667, 0.1082], ["Si", 0.5, 0.1667, 0.1082], ["Si", 0.6667, 0.5, 0.1082], ["Si", 0.8333, 0.8333, 0.1082], ["Si", 0.6667, 1.0, 0.1082], ["Si", 0.8333, 0.3333, 0.1082], ["Si", 0.0, 0.6667, 0.1082], ["Si", 0.0, 0.1667, 0.1082], ["C", 0.1667, 0.6667, 0.1217], ["C", 0.3333, 0.0, 0.1217], ["C", 0.1667, 0.1667, 0.1217], ["C", 0.3333, 0.5, 0.1217], ["C", 0.5, 0.8333, 0.1217], ["C", 0.5, 0.3333, 0.1217], ["C", 0.6667, 0.6667, 0.1217], ["C", 0.8333, 0.0, 0.1217], ["C", 0.6667, 0.1667, 0.1217], ["C", 0.8333, 0.5, 0.1217], ["C", 0.0, 0.8333, 0.1217], ["C", 0.0, 0.3333, 0.1217], ["Si", 0.1667, 0.6667, 0.1623], ["Si", 0.3333, 0.0, 0.1623], ["Si", 0.1667, 0.1667, 0.1623], ["Si", 0.3333, 0.5, 0.1623], ["Si", 0.5, 0.8333, 0.1623], ["Si", 0.5, 0.3333, 0.1623], ["Si", 0.6667, 0.6667, 0.1623], ["Si", 0.8333, 0.0, 0.1623], ["Si", 0.6667, 0.1667, 0.1623], ["Si", 0.8333, 0.5, 0.1623], ["Si", 0.0, 0.8333, 0.1623], ["Si", 0.0, 0.3333, 0.1623], ["C", 1.0, 0.5, 0.1757], ["C", 0.1667, 0.8333, 0.1757], ["C", 0.0, 0.0, 0.1757], ["C", 0.1667, 0.3333, 0.1757], ["C", 0.3333, 0.6667, 0.1757], ["C", 0.3333, 0.1667, 0.1757], ["C", 0.5, 0.5, 0.1757], ["C", 0.6667, 0.8333, 0.1757], ["C", 0.5, 1.0, 0.1757], ["C", 0.6667, 0.3333, 0.1757], ["C", 0.8333, 0.6667, 0.1757], ["C", 0.8333, 0.1667, 0.1757], ["Si", 1.0, 0.5, 0.2163], ["Si", 0.1667, 0.8333, 0.2163], ["Si", 0.0, 0.0, 0.2163], ["Si", 0.1667, 0.3333, 0.2163], ["Si", 0.3333, 0.6667, 0.2163], ["Si", 0.3333, 0.1667, 0.2163], ["Si", 0.5, 0.5, 0.2163], ["Si", 0.6667, 0.8333, 0.2163], ["Si", 0.5, 1.0, 0.2163], ["Si", 0.6667, 0.3333, 0.2163], ["Si", 0.8333, 0.6667, 0.2163], ["Si", 0.8333, 0.1667, 0.2163], ["C", 0.1667, 0.6667, 0.2299], ["C", 0.3333, 0.0, 0.2299], ["C", 0.1667, 0.1667, 0.2299], ["C", 0.3333, 0.5, 0.2299], ["C", 0.5, 0.8333, 0.2299], ["C", 0.5, 0.3333, 0.2299], ["C", 0.6667, 0.6667, 0.2299], ["C", 0.8333, 0.0, 0.2299], ["C", 0.6667, 0.1667, 0.2299], ["C", 0.8333, 0.5, 0.2299], ["C", 0.0, 0.8333, 0.2299], ["C", 0.0, 0.3333, 0.2299], ["H", 0.1667, 0.6667, 0.2529], ["H", 0.3333, 0.0, 0.2529], ["H", 0.1667, 0.1667, 0.2529], ["H", 0.3333, 0.5, 0.2529], ["H", 0.5, 0.8333, 0.2529], ["H", 0.5, 0.3333, 0.2529], ["H", 0.6667, 0.6667, 0.2529], ["H", 0.8333, 0.0, 0.2529], ["H", 0.6667, 0.1667, 0.2529], ["H", 0.8333, 0.5, 0.2529], ["H", 0.0, 0.8333, 0.2529], ["H", 0.0, 0.3333, 0.2529], ["O", 0.6607, 0.3229, 0.9654], ["O", 0.2818, 0.2128, 0.9147], ["O", 0.6804, 0.9312, 0.7994], ["Ta", 0.1597, 0.9749, 0.6528], ["Tb", 0.7658, 0.6392, 0.7774], ["Tb", 0.5027, 0.8315, 0.6508], ["O", 0.4788, 0.3076, 0.6731], ["O", 0.7398, 0.9753, 0.7359], ["Ta", 0.7193, 0.0587, 0.8798], ["Ta", 0.2866, 0.5827, 0.8808], ["Tb", 0.7739, 0.7299, 0.6585], ["O", 0.5858, 0.9478, 0.6946], ["O", 0.8592, 0.399, 0.9157], ["O", 0.4302, 0.663, 0.9129], ["O", 0.5043, 0.5064, 0.6247], ["O", 0.757, 0.1949, 0.8521], ["O", 0.6021, 0.2864, 0.8789], ["O", 0.3337, 0.6631, 0.6259], ["O", 0.6698, 0.3818, 0.7962], ["Ta", 0.0748, 0.4146, 0.7109], ["Ta", 0.8286, 0.0458, 0.7754], ["O", 0.8382, 0.8641, 0.9149], ["O", 0.8405, 0.9983, 0.6736], ["Ta", 0.2532, 0.6804, 0.7705], ["Ta", 0.9382, 0.8774, 0.8787], ["Ta", 0.5767, 0.7796, 0.721], ["O", 0.969, 0.4822, 0.6252], ["O", 0.5169, 0.501, 0.9654], ["O", 0.4074, 0.737, 0.7392], ["O", 0.1492, 0.3328, 0.964], ["O", 0.6248, 0.9482, 0.9193], ["O", 0.2783, 0.7636, 0.9014], ["Ta", 0.0276, 0.6361, 0.8356], ["Tb", 0.7212, 0.4879, 0.9351], ["Ta", 0.9736, 0.3507, 0.9348], ["O", 0.8503, 0.1553, 0.6223], ["O", 0.0304, 0.9906, 0.8456], ["O", 0.1089, 0.6132, 0.8015], ["Ta", 0.7078, 0.3051, 0.762], ["O", 0.3445, 0.6796, 0.9631], ["Ta", 0.6485, 0.3056, 0.8383], ["O", 0.6731, 0.8472, 0.9661], ["O", 0.8362, 0.6635, 0.9644], ["O", 0.3635, 0.6011, 0.7904], ["O", 0.2316, 0.0515, 0.7965], ["O", 0.3182, 0.4247, 0.8758], ["O", 0.6914, 0.2133, 0.6695], ["O", 0.1643, 0.8549, 0.623], ["O", 0.4129, 0.8515, 0.7983], ["O", 0.0088, 0.846, 0.6735], ["O", 0.8797, 0.147, 0.911], ["Ta", 0.506, 0.1816, 0.6521], ["O", 0.5017, 0.1446, 0.7608], ["O", 0.1538, 0.1524, 0.6664], ["O", 0.329, 0.1136, 0.8677], ["O", 0.5113, 0.9739, 0.8709], ["O", 0.3447, 0.1661, 0.6241], ["O", 0.9075, 0.7046, 0.8671], ["O", 0.1738, 0.8752, 0.9633], ["Ta", 0.323, 0.9413, 0.8763], ["O", 0.7163, 0.2256, 0.7237], ["O", 0.8447, 0.4703, 0.8375], ["O", 0.5588, 0.6937, 0.6836], ["O", 0.3772, 0.0055, 0.9197], ["O", 0.128, 0.5269, 0.7451], ["Ta", 0.0362, 0.966, 0.8055], ["O", 0.962, 0.2197, 0.7251], ["O", 0.6482, 0.6865, 0.7426], ["O", 0.6325, 0.6652, 0.8109], ["Tb", 0.3437, 0.3955, 0.6575], ["O", 0.6702, 0.8285, 0.6248], ["O", 0.325, 0.1686, 0.9664], ["O", 0.2421, 0.4503, 0.6942], ["O", 0.8433, 0.6785, 0.6214], ["O", 0.7777, 0.9361, 0.8659], ["Ta", 0.4336, 0.3198, 0.8788], ["O", 0.5366, 0.4541, 0.9081], ["O", 0.1459, 0.4511, 0.9131], ["O", 0.9668, 0.7585, 0.8094], ["O", 0.1986, 0.8308, 0.847], ["O", 0.1087, 0.9272, 0.9013], ["O", 0.2428, 0.8495, 0.7631], ["O", 0.4817, 0.9647, 0.9653], ["O", 0.9949, 0.4805, 0.9651], ["Ta", 0.8528, 0.4188, 0.659], ["O", 0.5084, 0.1222, 0.8198], ["O", 0.9877, 0.0074, 0.9631], ["O", 0.798, 0.4895, 0.7481], ["O", 0.8937, 0.8927, 0.7736], ["Ta", 0.7717, 0.119, 0.7014], ["O", 0.7724, 0.5225, 0.6696], ["O", 0.1516, 0.3161, 0.6251], ["Ta", 0.8172, 0.9832, 0.9415], ["Ta", 0.4263, 0.8294, 0.9333], ["O", 0.9958, 0.5098, 0.6893], ["O", 0.3405, 0.0112, 0.6692], ["Ta", 0.5108, 0.737, 0.8138], ["O", 0.5059, 0.0125, 0.6244], ["O", 0.6603, 0.3226, 0.6241], ["O", 0.9448, 0.2725, 0.6744], ["O", 0.9982, 0.1252, 0.7984], ["O", 0.5127, 0.379, 0.8411], ["O", 0.4261, 0.6943, 0.8508], ["O", 0.0062, 0.0009, 0.6236], ["Ta", 0.2327, 0.0362, 0.9358], ["Ta", 0.9799, 0.1435, 0.6492], ["O", 0.1214, 0.5622, 0.8602], ["Tb", 0.345, 0.4368, 0.9349], ["Ta", 0.3862, 0.0137, 0.7883], ["O", 0.8459, 0.167, 0.964], ["O", 0.8144, 0.2205, 0.777]]}, "definitions": "The barrier for holes is the channel's valence edge less the insulator's, and that for electrons is the insulator's conduction edge less the channel's. By our own rule, the glass's valence edge passes over one filled level for every 20 anions, which in oxides usually puts it 0.2 to 0.7 eV under the highest, and with nitrogen can put it further. Its conduction edge passes over up to as many empty levels that are spread over fewer than ten atoms.", "run_times": ["r²SCAN and HSE06 on the channel's crystal in our DFT code (8 atoms): 8 s on 16 vCPUs (Intel Xeon).", "melt, quench and vibrations of the glass with PET-MAD, 6 runs (99 atoms): 1,181 to 1,871 s each on 4 vCPUs (AMD EPYC, Intel Xeon).", "r²SCAN relaxation of the glass in our DFT code, 6 runs (99 atoms): 230 to 489 s each on 16 vCPUs (AMD EPYC, Intel Xeon).", "levels of the glass in our DFT code, once with HSE06 and twice with dielectric-dependent PBE0, 6 runs (99 atoms): 215 to 563 s each on 16 vCPUs (AMD EPYC, Intel Xeon).", "melt and quench of the insulator on the channel with PET-MAD, 10 runs (279 atoms): 994 to 2,806 s each on 16 vCPUs (AMD EPYC).", "r²SCAN relaxation of the stack in our DFT code, 10 runs (375 atoms): 221 to 491 s each on 16 vCPUs (AMD EPYC, Intel Xeon)."]}